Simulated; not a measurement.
{"formula": "Ni6InTe2", "space_group": "I4mm", "property": "orbital make-up of the electronic states", "method": {"name": "r²SCAN, with Löwdin's projections of the states", "program": "our DFT code", "known_error": "In our tests on 61 crystals, our DFT code and VASP agreed within 0.05 eV on a centre and 1 point on a share nine times in ten, but another choice of orbitals often changes a share by 10 to 60% of itself, and typically moves a centre by 0.1 eV, or by 0.3 for an early metal's d and 0.7 for a metal's p."}, "notes": ["Our DFT code projects the states on free atoms' orbitals, made orthogonal by Löwdin's method, and our own script averages over energy, so counts and shares are approximate.", "A shell's centre is the mean energy of the middle 80% of its filled states, over all its element's atoms, and its marks are the means around their 10% and 90% points. Its count includes its share of the bonds, so a formally empty shell has one too.", "Energies are from the Fermi level, and states are counted down to −12 eV, or −17 for In 5s, In 5p, Te 5s and Te 5p. A shell may have gaps between its marks, so its centre is a mean and needn't be a level. Weight in a distant band can pull a mark far out, and the centre too.", "Densities of states are of both spins, and are converged to about 5%, except beside narrow peaks and in dips. Those at the Fermi level are averaged over about 0.1 eV, so beside a steep edge they take in its tail.", "The rest of the states lies in shells that aren't named, such as most elements' outer s, or in no orbital, as between the atoms. Most metals' empty p shells aren't projected on, so their neighbours' counts and shares take in part of that weight.", "These states are calculated without spin–orbit coupling, which would split In 5p and Te 5p."], "caution": "The crystal's structure or ground state is in some doubt; see the notes after the results.", "structure": {"cell": {"a": 3.761, "c": 19.253}, "sites": [["Ni", "2a", 0, 0, 0], ["Ni", "2a", 0, 0, 0.3064], ["Ni", "4b", 0, 0.5, 0.0938], ["Ni", "4b", 0, 0.5, 0.4042], ["In", "2a", 0, 0, 0.4989], ["Te", "2a", 0, 0, 0.1761], ["Te", "2a", 0, 0, 0.8152]], "relaxed_in": "r²SCAN", "starting_structure": "a calculated one, made by putting other elements into a structure from the Materials Project or the Crystallography Open Database and relaxing it with the learned potential PET-OMat"}, "values": {"filled_shells": {"Ni 3d": {"electrons_per_atom": 8.9, "centre_eV": -1.77, "lower_mark_eV": -3.4, "upper_mark_eV": -0.6}, "In 5s": {"electrons_per_atom": 1.3, "centre_eV": -6.82, "lower_mark_eV": -8.8, "upper_mark_eV": -2.8}, "In 5p": {"electrons_per_atom": 2.6, "centre_eV": -3.84, "lower_mark_eV": -6.9, "upper_mark_eV": -1.6}, "Te 5s": {"electrons_per_atom": 1.8, "centre_eV": -12.52, "lower_mark_eV": -13.6, "upper_mark_eV": -7.2}, "Te 5p": {"electrons_per_atom": 4.3, "centre_eV": -4.59, "lower_mark_eV": -6.8, "upper_mark_eV": -1.4}}, "states_at_the_fermi_level_per_eV_per_atom": 0.53, "mean_states_per_eV_per_atom_in_ranges_from_the_fermi_level": {"−1.5 to 0 eV": 1.87, "−0.3 to 0 eV": 0.72, "0 to 0.3 eV": 0.48, "0 to 1.5 eV": 0.47}, "shares_at_the_fermi_level_percent": {"Ni 3d": 74, "Te 5p": 16, "In 5p": 2, "In 5s": 1, "Te 5s": 1, "the rest": 6}, "states_at_the_fermi_level_per_eV_per_atom_of_its_element": {"Ni 3d": 0.59, "In 5s": 0.04, "In 5p": 0.11, "Te 5s": 0.018, "Te 5p": 0.38}}, "ground_state": {"method": "r²SCAN", "program": "our DFT code", "energy_above_hull_meV_per_atom": 38, "magnetic_order": "antiferromagnetic", "kind_of_order_is_decided_in_this_method": false}, "notes_on_the_results": {"notes": ["Within 1.5 eV of the Fermi level the density of states, per eV and atom and averaged over about 0.1 eV, is highest (3.13) at −1.00 eV. It stays above half of that from −2.18 to −0.78 eV, which reaches beyond those 1.5 eV. Within 1.5 eV of the Fermi level it is lowest (0.30) at the upper end of that range.", "The remaining notes are on the crystal's structure and ground state.", "The magnetic order is undecided, since the lowest states are too close to rank with confidence. DFT often gives a metal weak moments that the real one lacks, so this one's may not be real."]}, "run_times": {"this_property": ["Our DFT code, r²SCAN single point with density of states (18 atoms, 300 k-points, 1,296-point k-mesh for the density of states, spin-polarised): 2.1 min on 16 vCPUs (AMD EPYC)."]}}